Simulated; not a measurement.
{"property": "formation energy and charge levels of a defect in a 2D semiconductor or insulator", "host": "monolayer SnSe₂ (1T)", "formula": "SnSe2", "defect": "an interstitial of Ta inside the layer", "symbol": "Ta_i", "series": ["Interstitials in monolayer SnSe₂, with what is put in changing", "Monolayers with Ta as an interstitial, with the host changing"], "method": "Plane-wave PAW DFT in our DFT code, on a free-standing monolayer that repeats only in its plane, with no symmetry and no vibrations. r²SCAN+rVV10 made 78 rough relaxations in a cell of 36 sites at one k-point, from different sites, remade bonds, random moves and net spins, and from the lowest neutral shapes among 120 relaxations in a learned potential. The search had no starts from the learned potential PET-MAD. In 3,051 other cases its starts gave a neutral form over 0.1 eV (4% of a typical gap) below the other first starts' in 1.0%, and such a form of another defect in 2.4%. That test covered only neutral states. r²SCAN+rVV10 relaxed the lowest few at each charge in the main cell of 108 sites at Γ, and HSE06, which has no dispersion here, relaxed the lowest few of those, and each charge's shape at the next. r²SCAN+rVV10 also tried HSE06's lowest. rev-vdW-DF2 relaxed only r²SCAN+rVV10's lowest, or failing that HSE06's. Each of these three functionals has its own lattice, which is held. Forces were brought under 0.025 eV/Å. The charges from −2 to +2 were tried. The screened hybrid is a single point on HSE06's structure. It is r²SCAN with a share of exact exchange that follows the sheet's calculated screening, from 10% at short range to 100% at long range. Spin–orbit coupling is only in the values that name it, which are single points with any moment along the normal. Each listed charge's lowest state in the main cell was tested by our DFT code's search for lower electronic states. A charged cell is corrected to a lone defect by our own form of the dielectric-slab correction (after Komsa and others, Phys. Rev. X 4, 031044), with r²SCAN+rVV10's static polarisabilities and the far atoms' potentials.", "lab_check_and_known_error": "This kind missed its lab check for levels, sites and ionisation energies, and passed it for the type of doping. The levels were measured by tunnelling in Mo and W dichalcogenides on substrates, while these sheets are free, and are themselves uncertain by 0.1 to 0.35 eV. With spin–orbit shifts added, HSE06's one-electron levels missed 21 measured depths by 0.30 eV on average (14% of the gap, against a mark of 10%), mostly by being shallower, and ordered 87% of clearly different pairs rightly. Its charge transition levels missed 12 by 0.29 eV (15%), the screened hybrid's by 0.27 (14%), and both ordered only 55% rightly. HSE06 had the measured type of doping in 24 of 26 cases, and the site, shape or spin in 10 of 14, some of them measured on thicker crystals, and two hosts' ionisation energies missed by 3% on average. Before doubtful measurements were set aside those were 25 of 29, 10 of 15 and, for three hosts, 6%. No formation energy was checked against a measurement. In r²SCAN+rVV10, and mostly in Mo and W dichalcogenides, a cell about twice as large moved formation energies and levels by 0.02 eV on average (under 1% of the mean energy or gap), though a shallow carrier's can move by 0.2. In that functional VASP repeated 49 formation energies to 0.02 eV on average (0.7% of their mean size), and 99 levels to under 0.01 eV (0.3% of the gap). In 59 cases from across this kind, a search with three times the starts found an HSE06 state that was over 0.1 eV lower (4% of a typical gap) at 10 of 195 charges, by up to 0.85 eV, though at none in a Mo or W dichalcogenide.", "definitions": "A defect counts as named while its guests stay near their sites and no other atom leaves its own by most of a bond. Other defects of the same atoms, such as swaps, weren't searched in full. Charge transition levels are thermodynamic, between the lowest shapes and spins found at each charge, and include the weakly screened energy of charging a sheet in vacuum. Of the band gaps, only the screened hybrid's and G₀W₀'s have that energy too, so a level just beyond another method's edge (a negative depth) can be inside a free sheet's gap. The screened hybrid's depths can be a few tenths of an eV too large, as its gap is mostly wider than G₀W₀'s and lacks spin–orbit coupling. A substrate or a dielectric would narrow the gap, and make donors and acceptors shallower. A carrier spreads over the cell if its mean weight on the outer half of the atoms is over 60% of that on all. A charge that is only such a carrier isn't counted, and a method that doesn't hold a charge has no value for its levels. A defect that is positive at mid-gap acts as a donor, and one that is negative as an acceptor, while a neutral one may still be a deep trap. There two charges are given where a level lies within 0.1 eV, and a neutral defect's spread carrier counts as given up. The screening length is 2π times the in-plane polarisability. One-electron levels are Kohn–Sham eigenvalues above that method's valence band, aligned by the far atoms with no charge correction. They're among the ten bands on either side of the last filled one, less those that spread over the cell. Without spin or spin–orbit coupling each holds two electrons. HSE06's solid reservoirs have r²SCAN+rVV10's cells, which are scaled to its own minimum unless they hold layers, chains or molecules. In a limit that is rich in one of the host's elements, the monolayer sets the other's, and no further compound is considered. A method in which the monolayer is unstable against its elements has no such limits. Heights count from the bent sheet, and nearest atoms are in Å from the defect's middle, with z along the normal. Moments are Hirshfeld's. A small v is a vacancy.", "notes": ["In HSE06 and r²SCAN+rVV10 neutral Ta_i is metastable, since the same atoms are lower as another defect, which is described at the end. No barrier between them was calculated, and no other neutral value is of that form.", "At the charge -2, r²SCAN+rVV10 didn't hold a further electron at the defect.", "The charge +3 wasn't tried, and may be stable too.", "In the screened hybrid the charge +2 is stable over less than 0.15 eV, which is within the method's error.", "In HSE06 the charge -1 is stable over less than 0.15 eV, which is within the method's error."], "host_values": {"lattice_constants_Å": {"HSE06": [3.823], "r²SCAN+rVV10": [3.815], "rev-vdW-DF2": [3.848]}, "bonds_in_HSE06_Å": {"Sn–Se": [2.7]}, "band_gap_eV": {"HSE06": 1.52, "screened hybrid": 2.36, "r²SCAN+rVV10": 1.1, "rev-vdW-DF2": 0.71, "r²SCAN+rVV10 with spin–orbit coupling": 1.08, "G₀W₀ from r²SCAN, on HSE06's structure": 2.19}, "valence_band_from_the_vacuum_eV": {"HSE06": -6.58, "screened hybrid": -7.05, "r²SCAN+rVV10": -6.34, "rev-vdW-DF2": -6.17, "r²SCAN+rVV10 with spin–orbit coupling": -6.29}, "static_screening_length_in_r²SCAN+rVV10_Å": 57.8, "carriers_trapped_by_the_perfect_sheet": {"about": "In the same cells and methods, the sheet with no defect was searched for a pair of holes or of electrons that traps itself, from joined atoms and broken bonds, and in HSE06 for a single carrier, from a few distortions. A positive depth means that they are lower trapped than in the band, and a negative one that the state is metastable. No barrier to trapping was calculated, and none of this was checked against a measurement.", "states": [{"carriers": "two holes", "structure_in_HSE06": "Of the host's atoms, these have drawn together: Se–Se from 3.82 to 2.39 Å. Of the host's atoms, these have drawn apart: Se–Sn from 2.70 to 3.85 Å (×2). The sheet bends by 0.2 Å across the cell.", "transition": "(+2/0)", "above_the_valence_band_eV": {"HSE06": -0.08, "screened hybrid": 0.24, "r²SCAN+rVV10": -0.44}}]}, "formation_energy_eV_per_formula_unit": {"HSE06": -1.22, "r²SCAN+rVV10": -1.11, "rev-vdW-DF2": -0.81}}, "formation_energy_when_neutral_eV": {"caution": "Some of these results are doubtful; see the notes after them.", "from bcc Ta": {"HSE06": 0.2, "r²SCAN+rVV10": 0.37, "rev-vdW-DF2": -0.31}, "notes_on_the_results": {"caution": ["The defect overlaps its images, so this value depends on the cell's size. In r²SCAN+rVV10 it moves by +0.20 eV from Γ to the zone's boundary. In rev-vdW-DF2 a carrier spreads over the cell, unlike in HSE06. At the charge 0 the same atoms were 1.3 eV lower as another defect, in HSE06, which isn't counted."]}}, "energy_released_as_the_free_neutral_atom_joins_the_sheet_eV": {"HSE06": 7.37, "r²SCAN+rVV10": 7.93, "rev-vdW-DF2": 8.57}, "charge_with_the_Fermi_level_at_mid_gap": {"HSE06": "+1", "screened hybrid": "+1", "r²SCAN+rVV10": "+1", "rev-vdW-DF2": "+1"}, "charges_stable_within_the_gap": {"HSE06": [1, 0, -1], "screened hybrid": [2, 1, 0, -1]}, "charge_transition_levels": [{"transition": "(+2/+1)", "from_the_vacuum_eV": {"HSE06": -6.63, "screened hybrid": -6.69, "r²SCAN+rVV10": -6.66, "rev-vdW-DF2": -6.69, "r²SCAN+rVV10 with spin–orbit coupling": -6.65}, "above_the_valence_band_eV": {"HSE06": -0.05, "screened hybrid": 0.35, "r²SCAN+rVV10": -0.32, "rev-vdW-DF2": -0.52, "r²SCAN+rVV10 with spin–orbit coupling": -0.35}, "below_the_conduction_band_eV": {"HSE06": 1.58, "screened hybrid": 2.01, "r²SCAN+rVV10": 1.43, "rev-vdW-DF2": 1.23, "r²SCAN+rVV10 with spin–orbit coupling": 1.43}, "notes_on_the_results": {"caution": ["In HSE06 and the screened hybrid the perfect sheet's own level for trapped holes is deeper than this one or within 0.2 eV of it, so in this step the defect holds them little better, if at all."]}}, {"transition": "(+1/0)", "caution": "Some of these results are doubtful; see the notes after them.", "from_the_vacuum_eV": {"HSE06": -5.43, "screened hybrid": -5.5, "r²SCAN+rVV10": -5.58, "rev-vdW-DF2": -5.79, "r²SCAN+rVV10 with spin–orbit coupling": -5.57}, "above_the_valence_band_eV": {"HSE06": 1.15, "screened hybrid": 1.54, "r²SCAN+rVV10": 0.75, "rev-vdW-DF2": 0.38, "r²SCAN+rVV10 with spin–orbit coupling": 0.72}, "below_the_conduction_band_eV": {"HSE06": 0.37, "screened hybrid": 0.82, "r²SCAN+rVV10": 0.35, "rev-vdW-DF2": 0.33, "r²SCAN+rVV10 with spin–orbit coupling": 0.36}, "notes_on_the_results": {"caution": ["In rev-vdW-DF2 a carrier spreads over the cell, unlike in HSE06. At the charge 0 the same atoms were 1.3 eV lower as another defect, in HSE06, which isn't counted."]}}, {"transition": "(0/-1)", "caution": "Some of these results are doubtful; see the notes after them.", "from_the_vacuum_eV": {"HSE06": -5.18, "screened hybrid": -5.21, "r²SCAN+rVV10": -5.23, "rev-vdW-DF2": -5.36, "r²SCAN+rVV10 with spin–orbit coupling": -5.22}, "above_the_valence_band_eV": {"HSE06": 1.4, "screened hybrid": 1.84, "r²SCAN+rVV10": 1.11, "rev-vdW-DF2": 0.81, "r²SCAN+rVV10 with spin–orbit coupling": 1.08}, "below_the_conduction_band_eV": {"HSE06": 0.12, "screened hybrid": 0.52, "r²SCAN+rVV10": -0.01, "rev-vdW-DF2": -0.1, "r²SCAN+rVV10 with spin–orbit coupling": 0.0}, "notes_on_the_results": {"caution": ["In rev-vdW-DF2 a carrier spreads over the cell, unlike in HSE06. At the charge 0 the same atoms were 1.3 eV lower as another defect, in HSE06, which isn't counted."]}}], "agreement_of_the_methods": "HSE06, r²SCAN+rVV10 and rev-vdW-DF2 disagree on the sign of the formation energy from the elements, and span 0.68 eV, or 184% of the largest. HSE06, screened hybrid, r²SCAN+rVV10 and rev-vdW-DF2 agree on its charge at mid-gap. From the vacuum, the 4 functionals' (+2/+1) levels span 0.06 eV, or 4% of HSE06's gap. From the vacuum, the 4 functionals' (+1/0) levels span 0.36 eV, or 24% of HSE06's gap. From the vacuum, the 4 functionals' (0/-1) levels span 0.18 eV, or 12% of HSE06's gap.", "states": [{"charge": 2, "method": "HSE06", "net_spin_μB": 1, "structure": "One Ta lies 0.90 Å from the sheet's middle plane, in line with a site of Se on the sheet's far side along the normal, with 4 Se at 2.41 (×2) and 2.56 (×2) Å and 3 Sn at 2.79, 2.83 and 3.05 Å. Of the host's atoms, these have drawn apart: Se–Sn from 2.70 to 3.16 Å, Se–Sn from 2.70 to 3.18 Å, Se–Sn from 2.70 to 3.28 Å, Se–Sn from 2.70 to 3.42 Å and Se–Sn from 2.70 to 3.45 Å. The sheet bends by 0.2 Å across the cell.", "largest_moments_μB": ["Se 0.30", "Se 0.20", "Sn 0.13", "Se 0.06"], "Bader_charges_e": ["Ta +1.62"], "one_electron_levels_in_the_gap_eV": {"HSE06": ["0.10: up, filled, 68% on Se, 23% on Sn, 9% on Ta", "0.32: up, filled, 72% on Se, 22% on Sn, 6% on Ta", "0.20: down, filled, 65% on Se, 25% on Sn, 10% on Ta", "1.04: down, empty, 70% on Se, 25% on Sn, 5% on Ta"], "r²SCAN+rVV10 with spin–orbit coupling": ["0.08: filled", "0.16: filled", "0.22: filled", "0.58: empty"]}, "charge_correction_eV": 2.25, "nearest_atoms": ["Ta 0.00 0.00 1.01", "Se -0.11 -2.23 1.89", "Se -0.07 0.37 -1.37", "Se -1.76 1.63 1.89", "Se 1.74 1.66 1.88", "Sn 2.34 -1.13 0.01", "Sn -2.35 -1.14 -0.09", "Sn -0.02 2.95 0.26"], "next_states_found": [{"higher_by_eV": {"HSE06": 0.09}, "net_spin_μB": 1, "structure": "One Sn lies 0.95 Å along the normal and 0.62 Å sideways from a site of Sn, with 4 Se at 2.52 (×3) and 2.57 Å and 1 Ta at 3.51 Å. From it, that site's other neighbours are 2 Se at 3.73 and 3.85 Å. One Ta lies 1.05 Å from the sheet's middle plane, in line with a site of Se on the sheet's far side along the normal, with 4 Se at 2.39, 2.47 (×2) and 2.55 Å and 3 Sn at 2.79, 2.93 and 3.51 Å. Of the host's atoms, these have drawn apart: Se–Sn from 2.70 to 3.18 Å, Se–Sn from 2.70 to 3.19 Å, Se–Sn from 2.70 to 3.28 Å and Se–Sn from 2.70 to 3.29 Å. The sheet bends by 0.3 Å across the cell."}]}, {"charge": 1, "method": "HSE06", "net_spin_μB": 0, "structure": "One Ta lies 0.81 Å from the sheet's middle plane, in line with a site of Se on the sheet's far side along the normal, with 4 Se at 2.45 (×2) and 2.56 (×2) Å and 3 Sn at 2.76 (×2) and 3.02 Å. Of the host's atoms, these have drawn apart: Se–Sn from 2.70 to 3.21 Å, Se–Sn from 2.70 to 3.22 Å, Se–Sn from 2.70 to 3.25 Å, Se–Sn from 2.70 to 3.26 Å and Se–Sn from 2.70 to 3.39 Å (×2).", "Bader_charges_e": ["Ta +1.64"], "one_electron_levels_in_the_gap_eV": {"HSE06": ["0.24: filled, 67% on Se, 24% on Sn, 9% on Ta", "0.50: filled, 73% on Se, 22% on Sn, 5% on Ta"], "r²SCAN+rVV10 with spin–orbit coupling": ["0.19 (×2): filled", "0.38 (×2): filled"]}, "charge_correction_eV": 0.58, "nearest_atoms": ["Ta 0.00 0.00 0.84", "Se 0.00 0.53 -1.54", "Se 0.00 -2.21 1.90", "Se 1.74 1.65 1.73", "Se -1.75 1.65 1.73", "Sn 2.33 -1.14 -0.10", "Sn -2.34 -1.14 -0.10", "Sn -0.01 2.88 -0.07"], "next_states_found": [{"higher_by_eV": {"HSE06": 0.47}, "net_spin_μB": 2, "structure": "One Ta lies 0.79 Å from the sheet's middle plane, in line with a site of Se on the sheet's far side along the normal, with 4 Se at 2.45, 2.49 (×2) and 2.51 Å and 3 Sn at 2.80 and 2.88 (×2) Å. Of the host's atoms, these have drawn apart: Se–Sn from 2.70 to 3.18 Å, Se–Sn from 2.70 to 3.19 Å, Se–Sn from 2.70 to 3.20 Å and Se–Sn from 2.70 to 3.33 Å (×2)."}]}, {"charge": 0, "method": "HSE06", "net_spin_μB": 1, "structure": "One Ta lies 0.62 Å from the sheet's middle plane, in line with a site of Se on the sheet's far side along the normal, with 4 Se at 2.43, 2.53 and 2.56 (×2) Å and 3 Sn at 2.77 (×2) and 2.87 Å. Of the host's atoms, these have drawn apart: Se–Sn from 2.70 to 3.19 Å (×2), Se–Sn from 2.70 to 3.24 Å (×2) and Se–Sn from 2.70 to 3.32 Å (×2).", "largest_moments_μB": ["Se 0.21", "Sn 0.13", "Se 0.13", "Se 0.13"], "Bader_charges_e": ["Ta +1.60"], "one_electron_levels_in_the_gap_eV": {"HSE06": ["0.41: up, filled, 66% on Se, 25% on Sn, 9% on Ta", "0.61: up, filled, 72% on Se, 22% on Sn, 5% on Ta", "0.92: up, filled, 69% on Se, 24% on Sn, 7% on Ta", "0.46: down, filled, 65% on Se, 26% on Sn, 9% on Ta", "0.66: down, filled, 72% on Se, 22% on Sn, 5% on Ta"], "r²SCAN+rVV10 with spin–orbit coupling": ["0.30: filled", "0.34: filled", "0.46: filled", "0.49: filled", "0.82: filled"]}, "nearest_atoms": ["Ta 0.00 0.00 -0.48", "Se 0.00 -0.28 1.94", "Se 0.00 2.23 -1.67", "Se 1.84 -1.36 -1.62", "Se -1.84 -1.36 -1.62", "Sn 2.32 1.25 0.37", "Sn -2.32 1.25 0.37", "Sn 0.00 -2.75 0.36"]}, {"charge": -1, "method": "HSE06", "net_spin_μB": 0, "structure": "One Ta lies 0.38 Å from the sheet's middle plane, in line with a site of Se on the sheet's far side along the normal, with 4 Se at 2.39 and 2.62 (×3) Å and 3 Sn at 2.75 Å. Of the host's atoms, these have drawn apart: Se–Sn from 2.70 to 3.16 Å (×3) and Se–Sn from 2.70 to 3.22 Å (×6). The sheet bends by 0.3 Å across the cell.", "Bader_charges_e": ["Ta +1.55"], "one_electron_levels_in_the_gap_eV": {"HSE06": ["0.12: filled, 92% on Se, 7% on Sn", "0.49: filled, 64% on Se, 26% on Sn, 11% on Ta", "0.79 (×2): filled, 72% on Se, 21% on Sn, 6% on Ta"], "r²SCAN+rVV10 with spin–orbit coupling": ["0.43 (×2): filled", "0.62 (×2): filled", "0.68 (×2): filled"]}, "charge_correction_eV": 0.54, "nearest_atoms": ["Ta 0.00 0.00 -0.12", "Se 0.00 0.00 2.27", "Se -1.93 -1.11 -1.51", "Se 1.93 -1.11 -1.51", "Se 0.00 2.23 -1.50", "Sn 0.00 -2.66 0.55", "Sn 2.31 1.33 0.56", "Sn -2.31 1.33 0.56"]}], "lowest_neutral_shapes_of_the_search": [{"method": "r²SCAN+rVV10, roughly, in the small cell", "above_the_lowest_eV": 0.0, "net_spin_μB": 1, "structure": "One Ta lies 0.90 Å from the sheet's middle plane, in line with a site of Se on the sheet's far side along the normal, with 4 Se at 2.43, 2.52 and 2.55 (×2) Å and 3 Sn at 2.74 (×2) and 3.01 Å. Of the host's atoms, these have drawn apart: Se–Sn from 2.71 to 3.16 Å, Se–Sn from 2.71 to 3.28 Å, Se–Sn from 2.71 to 3.32 Å, Se–Sn from 2.71 to 3.36 Å and Se–Sn from 2.71 to 3.40 Å."}, {"method": "r²SCAN+rVV10, roughly, in the small cell", "above_the_lowest_eV": 0.0, "net_spin_μB": 1, "structure": "One Ta lies 0.69 Å from the sheet's middle plane, in line with a site of Se on the sheet's far side along the normal, with 4 Se at 2.48, 2.51 and 2.55 (×2) Å and 3 Sn at 2.75 (×2) and 2.85 Å. Of the host's atoms, these have drawn apart: Se–Sn from 2.71 to 3.24 Å, Se–Sn from 2.71 to 3.28 Å, Se–Sn from 2.71 to 3.31 Å and Se–Sn from 2.71 to 3.32 Å."}, {"method": "r²SCAN+rVV10, roughly, in the small cell", "above_the_lowest_eV": 0.11, "net_spin_μB": 1, "structure": "One Ta lies 1.07 Å from the sheet's middle plane, in line with a site of Se on the sheet's far side along the normal, with 4 Se at 2.46 (×3) and 2.88 Å and 3 Sn at 2.79 (×2) and 2.85 Å. Of the host's atoms, these have drawn apart: Se–Sn from 2.71 to 3.23 Å, Se–Sn from 2.71 to 3.25 Å, Se–Sn from 2.71 to 3.27 Å (×2), Se–Sn from 2.71 to 3.29 Å and Se–Sn from 2.71 to 3.30 Å."}, {"method": "r²SCAN+rVV10, roughly, in the small cell", "above_the_lowest_eV": 0.43, "net_spin_μB": 3, "structure": "One Ta lies 0.84 Å from the sheet's middle plane, in line with a site of Se on the sheet's far side along the normal, with 4 Se at 2.46 (×2), 2.53 and 2.57 Å and 3 Sn at 2.75 and 2.85 (×2) Å. Of the host's atoms, these have drawn apart: Se–Sn from 2.71 to 3.16 Å and Se–Sn from 2.71 to 3.39 Å (×2)."}], "the_same_neutral_atoms_as_another_defect": {"lower_by_eV": {"HSE06": 1.29, "r²SCAN+rVV10": 1.34}, "method": "HSE06", "net_spin_μB": 1, "structure": "One Sn lies 1.61 Å beyond the sheet's outer plane of atoms, in line with a site of Se on the sheet's far side along the normal, with 3 Se at 2.69 and 2.73 (×2) Å and 1 Ta at 3.67 Å. One Ta lies 0.19 Å along the normal from a site of Sn, with 6 Se at 2.58 (×3) and 2.61 (×3) Å and 1 Sn at 3.67 Å. The sheet bends by 0.1 Å across the cell."}, "run_times": ["r²SCAN+rVV10 single point in our DFT code (36 atoms): 18 s on 4 vCPUs (AMD EPYC).", "r²SCAN+rVV10 rough relaxations of the search, up to eight in turn, in our DFT code, 16 runs (37 atoms): 106 to 1,763 s each on 4 vCPUs (AMD EPYC 9755).", "relaxations with a learned potential, and not DFT (37 atoms): 6 s on one shared H100.", "r²SCAN+rVV10 single point in our DFT code, 6 runs (108 to 109 atoms): 45 to 280 s each on 16 vCPUs (AMD EPYC, AMD EPYC 9755).", "r²SCAN+rVV10 relaxation in our DFT code, 14 runs (109 atoms): 217 to 1,039 s each on 16 vCPUs (AMD EPYC 9755).", "HSE06 single point in our DFT code (108 atoms): 14 s on one H200.", "HSE06 relaxation in our DFT code, 14 runs (109 atoms): 17 to 33 s each on one H100.", "r²SCAN+rVV10 search for a lower electronic state in our DFT code, 5 runs (109 atoms): 433 to 780 s each on 16 vCPUs (AMD EPYC 9755, Intel Xeon 6975P-C).", "HSE06 search for a lower electronic state in our DFT code, 6 runs (109 atoms): 39 to 55 s each on one H100.", "screened hybrid single point in our DFT code (108 atoms): 36 s on one H200.", "screened hybrid single point with a search for a lower electronic state in our DFT code, 4 runs (109 atoms): 59 to 127 s each on one H100.", "rev-vdW-DF2 single point in our DFT code (108 atoms): 47 s on 16 vCPUs (AMD EPYC).", "rev-vdW-DF2 relaxation with a search for a lower electronic state in our DFT code, 4 runs (109 atoms): 212 to 530 s each on 16 vCPUs (AMD EPYC 9755).", "r²SCAN+rVV10 spin–orbit single point in our DFT code (108 atoms): 14 s on one H200.", "r²SCAN+rVV10 spin–orbit single point with a search for a lower electronic state in our DFT code, 4 runs (109 atoms): 21 to 39 s each on one H100."]}